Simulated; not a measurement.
{"title": "HCl turning NH₂ into NH₃, on GaN(10-10), with one NH₂ on each top Ga and one H on each top N", "sort": "an anion's removal by an acid", "process": "chemical etching, by neutral molecules or atoms in a vacuum, with no ions, light or solvent", "equation": "*Ga + *NH₂ + HCl(g) → *Ga–Cl + NH₃(g)", "notation": "A star marks an atom that is bound to the rest of the solid, a dot a dangling bond, and (g) one molecule or atom in the gas.", "surface": "GaN(10-10), with one NH₂ on each top Ga and one H on each top N.", "molecules": ["HCl, hydrogen chloride"], "series": [{"series": "A molecule parts over two of the surface's atoms (the proton's relay: none; the surface: GaN(10-10), with one NH₂ on each top Ga and one H on each top N; the atoms to which its halves are drawn: Ga and NH₂)", "what_changes": "the etchant", "here": "HCl"}, {"series": "A molecule parts over two of the surface's atoms (the etchant: HCl; the surface: GaN(10-10), with one NH₂ on each top Ga and one H on each top N; the atoms to which its halves are drawn: Ga and NH₂)", "what_changes": "the proton's relay", "here": "none"}, {"series": "A molecule parts over two of the surface's atoms (the etchant: HCl; the proton's relay: none; the atoms to which its halves are drawn: a cation and NH₂)", "what_changes": "the surface and its site", "here": "GaN(10-10), with one NH₂ on each top Ga and one H on each top N; Ga and NH₂"}], "method": {"slab": "The slab was cut from the bulk crystal, with 4 bilayers and the same ending on its back. That and the lowest 2 bilayers are held. The best arrangements from annealing with the learned potential PET-MAD-S were at most 0.01 eV lower in DFT. For this record DFT relaxed all but the 72 held atoms of the slab's 144 (Ga₄₈N₆₀H₃₆), in a periodic cell of 10.85 by 10.35 Å at 118° (0.99 nm²) that is 30 Å high. The cell's sides and the held atoms' places were set beforehand, with our DFT code, another plane-wave PAW code.", "dft": "Plane-wave PAW DFT in VASP 6.6.1, with a cutoff of 500 eV, the Γ point alone, Gaussian smearing of 0.01 eV and a dipole correction. Each gas is one molecule in a box, at the same cutoff. The PAW datasets are VASP's Cl_h, Ga_d, H_GW and N_GW_new, whose projectors are applied in real space on slabs. Structures were converged on r²SCAN+rVV10's own forces, to 0.03 eV/Å unless a doubt says otherwise, by our optimiser, in which a learned potential only chooses the next point. Each energy is then a single point from a fresh start, with its total moment held at a whole number. Where a closed shell on a slab had orbitals that polarise easily, or a narrow gap, a start with opposed moments was tried too, and a triplet if that won, if the gap was narrow or, in r²SCAN+rVV10, if one atom had filled and empty levels close together. A molecule with a small gap was tried at other total moments. Other methods began from r²SCAN+rVV10's moments, and on a slab kept an open shell's total. The lowest state is given, and that search can miss a lower one. The values in HSE06-D3(BJ), rev-vdW-DF2 and RPBE are such single points on r²SCAN+rVV10's structures, and not those methods' own minima or saddles. RPBE has no dispersion term, so can put a state that dispersion binds, as it does a large adsorbed molecule, far too high. Short launches in RPBE start each run, seed its spins, and print the charges of r²SCAN+rVV10's orbitals, which they then hold still. Their energies and forces, of which VASP can warn, aren't used. HSE06's exact exchange is on VASP's coarser grid (PRECFOCK = Fast), which by an estimate puts about 1% of such cases off by 0.02 to 0.05 eV, or over 10% of a small value.", "search": "Paths were searched with the potential PET-MAD (PET-MAD-S 1.6, learned from r²SCAN without spin), with D3(BJ) added. From 3 choices of reacting atoms it relaxed 128 poses with the bonds half made, tried to climb from 21 of them to saddles, and drove the bonds from 16 other starts, and found 16 paths, repeats included. The choices were of these sorts: over two bonded atoms; over two atoms that aren't bonded. 3 of the lowest paths were then tried in DFT. The record gives one that runs downhill from the gas if there is one, and otherwise the lowest, preferring those without side reactions. A lower path, or another reaction altogether, may exist. Any barrier between the gas and the path's start wasn't searched for in DFT. Beside those counts, a second search from 33 new starts, with another learned potential, offered DFT one further path. The lowest product was also sought by a second search, from new starts.", "zero_point_terms": "They are harmonic, from the vibrations of 17 atoms at and around the reacting bonds, with all the others held. DFT's are from central differences of 0.03 Å, which soften the turning of an X–H, so that a free H₂'s or HF's reads up to about 200i cm⁻¹. "}, "known_errors": ["This sort of step hasn't been checked against measurements. Where 17 saddles from the same search were set against experiments, mostly for small molecules on silicon and metals, r²SCAN+rVV10's energy from the gas was off by 0.38 eV on average (70% of their mean size), and too low in 16. These checks, and any counts of repeated searches, are from calculations in our DFT code, another code. The quickest 26 of 28 steps that were searched afresh in both codes had the same sort of outcome, though in one a search found only a part of the path. Their r²SCAN+rVV10 barriers and other energies differed by a mean 0.018 eV (under 2%), and by at most 0.05 eV but for two reaction energies (0.13 and 0.28 eV), whose searches probably found different products. The other 2 weren't compared.", "In a random 44 steps with a whole barrier, a harder search from another seed moved that by a mean 0.04 eV (3%), and lowered no highest saddle by over 0.05 eV, but in two it found only a barrier 0.3 or 0.5 eV (5 or 48%) higher. Of eight with a partial or stray path, it lowered one by 1.05 eV (75% of those barriers' mean). Of 11 with no barrier, it gave a saddle in one. ", "Energies are electronic ones, extrapolated to no smearing, with no zero-point, thermal or entropy terms and no spin–orbit coupling. They hold for this slab and coverage, and the slab's size wasn't varied for this case."], "doubts": ["Some of these results are doubtful; see the notes after them."], "reacting_bonds": {"mechanism_searched": "The molecule's Cl goes to Ga. Its H goes to NH₂, which leaves as NH₃.", "site_and_mechanism": "over two atoms that aren't bonded", "bonds_to_form": ["Ga85–Cl145", "N103–H146"], "bonds_to_break": ["Cl145–H146"], "bonds_free_to_break_or_stay": ["N103–Ga87"]}, "outcome": "No saddle was found, and the barrier is unknown. A rough scan of the bonds' lengths rose 0.23 eV above both the path's start and the products apart.", "values": [{"quantity": "barrier", "definition": "No saddle was found, in r²SCAN+rVV10. The other methods didn't test that.", "eV": null}, {"quantity": "reaction energy", "definition": "The energy of the products apart less that of the reactants apart. It's negative where the step releases energy. The surface after was relaxed from this path's end, and may not be in its lowest form.", "eV": {"r²SCAN+rVV10": -0.99, "HSE06-D3(BJ)": -1.05, "rev-vdW-DF2": -0.93, "RPBE": -0.91}, "agreement": "The slab's 3 methods with dispersion agree on the sign, and span 0.12 eV, or 12% of r²SCAN+rVV10's value. RPBE, without dispersion, has the same sign as r²SCAN+rVV10.", "zero_point_term_to_add_eV": {"r²SCAN+rVV10": 0.07}}, {"quantity": "reaction energy to the lowest product found", "definition": "The same equation's energy, to the lowest product of a separate search over sites and conformers, which a learned potential proposed and DFT relaxed. No path to that product was calculated. This case's series take this value. Its route or site: over two bonded atoms. In it Ga85 is bonded to N79, N81, N91 and Cl145; Cl145 is bonded to Ga85.", "eV": {"r²SCAN+rVV10": -1.14, "HSE06-D3(BJ)": -1.2, "rev-vdW-DF2": -1.09, "RPBE": -1.06}, "agreement": "The slab's 3 methods with dispersion agree on the sign, and span 0.11 eV, or 10% of r²SCAN+rVV10's value. RPBE, without dispersion, has the same sign as r²SCAN+rVV10."}], "states": {"about": "All of these are r²SCAN+rVV10's, unless a key names another method. An atom's number is its place in the cell, and a bonded neighbour is any atom within about 1.3 times the sum of the covalent radii, which at a saddle can be a mere contact. Energies count from the surface before the step, with any arriving gas far away. Stiff vibrations are the harmonic ones above 1300 cm⁻¹, of the atoms around the reacting bonds alone. A slab's gap and edges are those of the whole thin slab at its k-points, surface states and underside included, so they aren't the material's own. Where a molecule has no bound empty level, its LUMO is a state of its box. The dipole is the whole cell's, and is positive where its positive end is on top. Bader's charges are from VASP's smooth valence density, in basins that critic2 found, and in tests lay up to 0.23 e from those of our DFT code (about 6% of Si's, and 10% of H's). ", "in_order": [{"state": "the surface before the step", "is": "a minimum", "lengths_Å": {"N103–Ga87": 1.89}, "stiff_vibrations_per_cm": [1562, 1586, 3326, 3341, 3393, 3407, 3512, 3513], "bonded_neighbours_Å": {"Ga85": "N97 1.89, N79 1.95, N81 1.96, N91 1.96", "Ga87": "N103 1.89, N81 1.95, N83 1.96, N93 1.96", "N103": "H104 1.02, H105 1.02, Ga87 1.89"}, "bader_charges_e": {"Ga85": 1.64, "Ga87": 1.64, "N103": -1.41}, "gap_eV": {"r²SCAN+rVV10": 2.56, "HSE06-D3(BJ)": 3.57}, "band_edges_from_the_vacuum_eV": {"r²SCAN+rVV10": {"highest_filled": -5.09, "lowest_empty": -2.53}, "HSE06-D3(BJ)": {"highest_filled": -5.73, "lowest_empty": -2.15}}, "dipole_e_Å": 0.3}, {"state": "the arriving gas", "is": "a molecule of HCl", "lengths_Å": {"Cl145–H146": 1.28}, "stiff_vibrations_per_cm": [2979], "bonded_neighbours_Å": {"Cl145": "H146 1.28", "H146": "Cl145 1.28"}, "bader_charges_e": {"Cl145": -0.3, "H146": 0.3}, "homo_lumo_gap_eV": {"r²SCAN+rVV10": 7.79, "HSE06-D3(BJ)": 8.3}}, {"state": "the path's start", "is": "a minimum", "energy_eV": -1.55, "lengths_Å": {"Ga85–Cl145": 3.95, "N103–H146": 1.04, "Cl145–H146": 2.1, "N103–Ga87": 1.99}, "bonded_neighbours_Å": {"Ga85": "N97 1.89, N79 1.95, N91 1.96, N81 1.96", "Ga87": "N81 1.92, N83 1.92, N93 1.93, N103 1.99", "N103": "H105 1.03, H104 1.03, H146 1.04, Ga87 1.99", "Cl145": "none", "H146": "N103 1.04"}, "bader_charges_e": {"Ga85": 1.64, "Ga87": 1.64, "N103": -1.41, "Cl145": -0.78, "H146": 0.52, "sum over the atoms from the gas": -0.26}, "gap_eV": {"r²SCAN+rVV10": 2.57, "HSE06-D3(BJ)": 3.59}, "dipole_e_Å": -0.22}, {"state": "the path's end", "is": "no minimum, but the point to which the atoms were dragged", "energy_eV": -0.75, "lengths_Å": {"Ga85–Cl145": 2.71, "N103–H146": 1.02, "Cl145–H146": 2.48, "N103–Ga87": 2.04}}, {"state": "the surface after the step", "is": "a minimum", "lengths_Å": {"Ga85–Cl145": 3.8}, "stiff_vibrations_per_cm": [1528, 3351, 3394, 3450, 3571], "bonded_neighbours_Å": {"Ga85": "N97 1.87, N79 1.95, N81 1.97, N91 1.97", "Ga87": "N81 1.92, N83 1.93, N93 1.94, Cl145 2.22", "Cl145": "Ga87 2.22"}, "bader_charges_e": {"Ga85": 1.64, "Ga87": 1.62, "Cl145": -0.66}, "gap_eV": {"r²SCAN+rVV10": 2.57, "HSE06-D3(BJ)": 3.58}, "band_edges_from_the_vacuum_eV": {"r²SCAN+rVV10": {"highest_filled": -5.49, "lowest_empty": -2.91}, "HSE06-D3(BJ)": {"highest_filled": -6.15, "lowest_empty": -2.57}}, "dipole_e_Å": 0.09, "other_bonds_since_the_reactants": "Ga87–Cl145 formed"}, {"state": "the leaving gas", "is": "a molecule of NH₃", "lengths_Å": {"N103–H146": 1.01}, "stiff_vibrations_per_cm": [1662, 1662, 3443, 3565, 3565], "bonded_neighbours_Å": {"N103": "H146 1.01, H104 1.01, H105 1.01", "H146": "N103 1.01"}, "bader_charges_e": {"N103": -1.2, "H146": 0.39}, "homo_lumo_gap_eV": {"r²SCAN+rVV10": 6.21, "HSE06-D3(BJ)": 6.76}}]}, "structures": {"about": "Positions in Å of the reacting groups and the atoms that hold them, with the vacuum along +z. The minima and saddles are r²SCAN+rVV10's. The slab is periodic in its plane, so two bonded atoms may be printed a cell apart.", "the path's start": "N79 -3.40 6.27 16.64; N81 -0.61 7.77 16.61; N83 2.19 9.30 16.62; Ga85 -2.29 7.54 17.61; Ga87 0.49 9.09 17.47; N91 -3.22 9.26 17.50; N93 -0.43 10.79 17.47; N97 -1.78 6.98 19.34; N103 0.76 8.60 19.38; H104 1.75 8.68 19.65; H105 0.34 7.68 19.58; Cl145 -1.62 10.23 20.42; H146 0.17 9.26 19.94", "the surface after the step": "N79 -3.41 6.26 16.63; N81 -0.62 7.78 16.64; N83 2.19 9.29 16.64; Ga85 -2.30 7.52 17.63; Ga87 0.48 9.09 17.52; N91 -3.22 9.26 17.52; N93 -0.44 10.80 17.48; N97 -1.95 6.72 19.28; Cl145 0.72 8.60 19.67"}, "notes_on_the_results": {"doubts": ["The path's start is a minimum at -1.55 eV in r²SCAN+rVV10, in which Cl145–H146 parted already. No saddle was located for that, and the path covers only the way on from there.", "Another proposed path, which might be lower, came to nothing in DFT. The path has a hump, at which no saddle was found."]}, "run_times": ["search for the step's paths with the learned potential PET-MAD and D3(BJ) (146 atoms): 2,119 s on 16 vCPUs (Intel Xeon).", "starts for a second search with the learned potential PET-MAD and D3(BJ) (146 atoms): 457 s on 8 vCPUs (AMD EPYC).", "searches for saddles and their ends with a learned potential, and not DFT (146 atoms): 46 s on one shared H100.", "single points on a second search's paths with the learned potential PET-MAD and D3(BJ) (146 atoms): 182 s on 4 vCPUs (AMD EPYC).", "r²SCAN+rVV10 relaxation in VASP, with the learned potential PET-MAD choosing the steps, 6 runs (142 to 144 atoms): 491 to 2,489 s each on 32 vCPUs (AMD EPYC, Intel Xeon).", "r²SCAN+rVV10 single point in VASP, after a rough start in RPBE, 8 runs (142 to 146 atoms): 364 to 710 s each on 32 vCPUs (AMD EPYC, Intel Xeon).", "r²SCAN+rVV10 relaxation of a molecule in VASP, with the learned potential PET-MAD choosing the steps, 3 runs (2 to 4 atoms): 57 to 79 s each on 8 vCPUs (AMD EPYC, Intel Xeon).", "r²SCAN+rVV10 single point of a molecule in VASP, after a rough start in RPBE, 3 runs (2 to 4 atoms): 80 to 98 s each on 8 vCPUs (AMD EPYC, Intel Xeon).", "r²SCAN+rVV10 search for saddles and their ends in VASP, with the learned potential PET-MAD choosing the steps (146 atoms): 35,707 s on 32 vCPUs (AMD EPYC).", "search for the lowest product with the learned potential PET-MAD and D3(BJ) (146 atoms): 510 s on 16 vCPUs (AMD EPYC).", "first guesses at the step's saddles with the learned potential PET-MAD and D3(BJ) (146 atoms): 510 s on 16 vCPUs (Intel Xeon).", "relaxations with a learned potential, and not DFT (142 atoms): 11 s on one shared H100.", "relaxations with the learned potential PET-MAD and D3(BJ) (142 atoms): 44 s on 8 vCPUs (Intel Xeon).", "rev-vdW-DF2 single point in VASP, after a rough start in RPBE, 4 runs (142 to 146 atoms): 256 to 446 s each on 16 vCPUs (AMD EPYC, Intel Xeon).", "RPBE single point in VASP, after a rough start in RPBE, 4 runs (142 to 146 atoms): 229 to 399 s each on 16 vCPUs (AMD EPYC).", "HSE06-D3(BJ) single point in VASP, after a rough start in RPBE, 4 runs (142 to 146 atoms): 547 to 1,111 s each on 32 vCPUs (AMD EPYC, Intel Xeon).", "rev-vdW-DF2 single point of a molecule in VASP, after a rough start in RPBE, 2 runs (2 to 4 atoms): 33 to 48 s each on 8 vCPUs (AMD EPYC).", "RPBE single point of a molecule in VASP, after a rough start in RPBE, 2 runs (2 to 4 atoms): 18 to 26 s each on 8 vCPUs (AMD EPYC).", "HSE06-D3(BJ) single point of a molecule in VASP, after a rough start in RPBE, 2 runs (2 to 4 atoms): 27 to 37 s each on 8 vCPUs (AMD EPYC).", "r²SCAN+rVV10 force constants by finite differences in VASP, 3 runs (142 to 146 atoms): 10,812 to 15,020 s each on 32 vCPUs (AMD EPYC, Intel Xeon).", "r²SCAN+rVV10 force constants by finite differences in VASP, 2 runs (2 to 4 atoms): 359 to 451 s each on 8 vCPUs (AMD EPYC)."]}